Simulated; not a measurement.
{"material": "amorphous SiO₂/largely crystalline HfO₂ with an oxide layer of 75% Nb and 25% Y", "family": "dipole layers between amorphous silica and largely crystalline hafnia", "design": {"dopant": "Y", "codopant": "Nb", "share": 75}, "added_cations_1e14_per_cm2": {"Nb": 5.44, "Y": 1.81}, "method": "Learned potentials made this structure. NEP89 quenched the two films, and PET-MAD relaxed them, and then, with every mass set to 25 u, melted the middle of the stack at 5000 K, held it at 3200 K for 4.5 ps, cooled it to 1400 K in 9 ps and then to 100 K, and relaxed it. r²SCAN at 500 eV (PAW, Γ point, dipole correction) then relaxed it for up to 12 steps, towards 0.12 eV/Å. Atoms tagged 0 stayed where the potentials put them, and those tagged 2 moved as one body. The undoped stacks' and crystalline oxides' values were calculated beforehand in the DFT code, with the same PAW files. A threshold shift is the vacuum step of a blank, which is the same stack with a layer of HfO₂, less this stack's.", "check_against_measurements": "This method missed its check: for six elements, differences between mean shifts were 0.32 V off, where 0.25 was allowed and predicting no change gives 0.44. That supports a large change's direction, and not its size. The other quantities are unchecked. No measured shift was compared for Nb. Measured with Y alone, in other stacks: −0.14 V for 0.1 nm of its oxide, and −0.22 V for 0.7 nm (Zheng et al., IEEE Transactions on Electron Devices, 2022).", "limits": "There is no silicon channel, gate metal or fixed charge, and the layer was put at the interface by hand. The potentials have no explicit long-range electrostatics. PET-MAD's energies favour large dipoles more than r²SCAN's do, so it probably exaggerates differences between layers. The slab's free faces can set its gap. The melt's height is fixed by an assumed volume for each oxide, which the added thickness mostly repeats.", "note": "This is one small glass. Its step scatters from glass to glass by 0.6 to 1.2 V, depending on the layer, so only the mean of many is a prediction. A state's shares are as the DFT code divides it among the atoms, and another division would give other shares.", "zero_of_the_shifts": "The blank only adds HfO₂ to HfO₂, which should shift nothing, yet its vacuum step lies 0.26 ± 0.05 V from that of the stack with no layer, for an unknown cause. So the zero of these shifts is unsure by about that much, and those from the blank were mostly more negative than the measured ones. This layer's mean shift is negative from the blank and positive from the stack with no layer, so the calculation doesn't show which way it moves a threshold.", "threshold_shift_of_all_cells_V": {"mean": -0.268, "standard_error": 0.062, "cells": 126, "mean_from_the_stack_with_no_layer": 0.007}, "r2SCAN": {"vacuum_step_hafnia_less_silica_eV": -2.202, "slab_gap_eV": 2.604, "highest_filled_state_shares": {"O": 0.95, "Si": 0.03, "Hf": 0.0, "Nb": 0.01, "Y": 0.01}, "lowest_empty_state_shares": {"O": 0.31, "Si": 0.01, "Hf": 0.02, "Nb": 0.67, "Y": 0.0}, "threshold_shift_V": 0.377, "largest_force_left_eV_per_angstrom": 0.187, "dopants": {"Nb": {"effective_coordination_number": 4.71, "oxygen_bond_angstrom": 1.919, "share_of_its_oxygens_on_Si": 0.29, "share_of_its_oxygens_on_Hf": 0.42}, "Y": {"effective_coordination_number": 5.79, "oxygen_bond_angstrom": 2.301, "share_of_its_oxygens_on_Si": 0.27, "share_of_its_oxygens_on_Hf": 0.55}}, "Si_O_Si_bridges": 44, "oxygens_on_one_Si": 9, "O_O_bonds": 0}, "structure_from_the_learned_potentials": {"cell_angstrom": [10.5, 10.5, 30.0], "elements": "O Si O O O O O O Si Si O O O Si O O O Si O O Si O O O Si Si O Si Si Si Si O O O O O O Si Si O Si O Si O O O O O Si Si O O O Si O O O Si O O Si O Si O O Si Si O O O O O Hf O O O Hf O O O O O O O O O Hf O Hf O O O O O O O Hf O O O O O Hf O Hf O O O Hf O Hf Hf Hf O O O Hf O Hf Hf O O O Hf Hf O Hf O Hf O O Hf O O O Hf O Hf Hf Hf O Hf O O Nb Nb O O O O O Nb Nb Y Y O O O O O O Nb O O O O O O Nb O", "tags": "11000011000111110101000110110001100010001001010111000100100101010110100021211122221122221212212211122111121222221212111121122122212211111212211111111111111111111111111111", "positions_angstrom": [[9.381, 4.108, 12.205], [0.683, 1.248, 9.532], [7.84, 9.416, 5.9], [8.157, 5.403, 7.689], [1.144, 0.239, 6.146], [3.814, 4.537, 5.887], [7.337, 8.341, 10.02], [6.828, 0.762, 9.879], [5.002, 1.686, 6.422], [2.759, 5.348, 6.849], [5.724, 2.92, 5.676], [5.16, 1.861, 14.563], [5.31, 9.499, 10.999], [1.119, 2.121, 14.642], [8.698, 6.771, 11.827], [2.547, 1.367, 14.728], [7.448, 3.324, 9.197], [9.624, 5.494, 11.408], [1.737, 1.59, 8.268], [1.491, 8.731, 12.386], [8.158, 5.497, 6.061], [0.932, 2.723, 5.948], [3.029, 6.828, 6.268], [9.53, 5.127, 9.849], [8.432, 0.368, 12.965], [9.995, 9.21, 8.952], [9.841, 10.045, 12.766], [9.988, 2.63, 11.938], [6.322, 9.556, 6.466], [4.019, 7.942, 6.884], [8.679, 4.283, 8.739], [4.659, 5.571, 10.335], [0.609, 5.96, 11.927], [1.177, 5.092, 6.748], [6.14, 9.698, 8.083], [0.122, 8.522, 5.903], [6.698, 9.428, 20.99], [4.744, 5.787, 8.746], [5.435, 4.437, 6.13], [9.903, 0.354, 9.001], [7.281, 7.071, 11.053], [5.652, 0.36, 5.805], [0.051, 3.935, 6.526], [4.343, 4.77, 18.834], [9.838, 3.474, 7.921], [5.45, 3.059, 10.455], [8.956, 8.503, 7.939], [1.233, 0.274, 10.768], [0.4, 9.642, 11.592], [6.277, 2.196, 9.336], [4.578, 7.365, 8.32], [5.369, 8.294, 6.052], [9.338, 4.465, 5.572], [5.756, 9.068, 12.671], [8.583, 6.984, 5.661], [2.973, 9.179, 6.793], [0.185, 2.524, 10.45], [1.333, 9.26, 6.75], [5.412, 1.902, 7.967], [5.642, 4.564, 12.626], [9.041, 8.372, 6.317], [4.435, 9.975, 13.296], [1.845, 1.586, 6.649], [6.105, 7.446, 12.117], [5.596, 4.886, 7.693], [5.726, 4.56, 11.056], [6.337, 9.676, 9.746], [3.397, 1.702, 6.239], [10.09, 8.734, 10.495], [3.217, 5.222, 8.432], [0.969, 8.95, 8.307], [6.674, 5.241, 5.432], [6.557, 7.771, 24.142], [1.957, 0.911, 18.082], [0.013, 6.032, 24.515], [9.405, 7.616, 18.727], [8.099, 9.646, 19.513], [9.417, 2.685, 20.795], [2.455, 9.528, 24.562], [5.26, 9.52, 24.512], [2.773, 4.273, 22.738], [0.054, 4.284, 22.552], [4.131, 9.45, 20.828], [7.084, 3.948, 19.129], [2.455, 6.022, 24.556], [8.029, 0.774, 22.751], [6.555, 0.771, 24.138], [7.701, 9.524, 24.568], [0.561, 3.943, 20.548], [0.06, 0.775, 22.555], [1.048, 3.563, 15.481], [0.005, 2.535, 24.506], [2.779, 0.773, 22.747], [1.785, 8.233, 19.372], [5.31, 7.765, 22.554], [8.032, 7.778, 22.758], [5.697, 4.546, 17.039], [1.92, 4.088, 18.353], [8.164, 1.04, 14.428], [5.303, 4.27, 22.546], [2.449, 2.527, 24.557], [0.564, 9.211, 17.041], [5.478, 0.577, 20.518], [7.283, 1.04, 19.767], [3.378, 2.53, 18.828], [0.062, 7.789, 22.562], [2.043, 2.723, 20.46], [8.026, 4.279, 22.745], [3.893, 6.022, 23.029], [7.696, 2.524, 24.557], [9.144, 6.028, 23.042], [1.306, 4.276, 24.135], [2.722, 6.185, 18.948], [5.308, 0.767, 22.551], [9.471, 0.389, 18.582], [5.258, 6.016, 24.507], [5.44, 7.886, 20.358], [4.931, 5.99, 15.954], [0.158, 7.629, 20.469], [8.235, 5.86, 19.07], [5.254, 2.523, 24.504], [0.272, 7.348, 14.822], [5.875, 10.494, 16.0], [1.311, 7.778, 24.145], [1.306, 0.777, 24.14], [4.16, 6.144, 20.882], [3.895, 9.524, 23.034], [7.701, 6.021, 24.566], [9.139, 2.528, 23.032], [6.722, 6.227, 20.408], [0.011, 9.536, 24.526], [3.89, 2.524, 23.028], [4.744, 2.586, 20.543], [9.332, 6.112, 20.91], [9.762, 4.449, 18.896], [8.582, 2.452, 18.928], [6.932, 6.131, 17.593], [6.551, 4.272, 24.134], [3.094, 9.499, 18.35], [9.148, 9.528, 23.046], [2.78, 7.776, 22.75], [5.521, 4.569, 20.459], [9.553, 5.642, 16.655], [4.179, 7.717, 18.572], [0.467, 4.416, 17.118], [1.268, 7.098, 13.267], [2.89, 6.527, 13.669], [7.623, 1.722, 17.262], [4.535, 2.853, 17.248], [3.522, 9.558, 16.421], [8.417, 8.258, 16.249], [10.01, 7.571, 16.626], [4.195, 0.32, 14.93], [6.037, 8.052, 16.531], [5.034, 6.2, 13.806], [0.148, 1.076, 15.453], [6.803, 3.632, 15.681], [7.185, 9.907, 12.689], [4.261, 0.583, 18.896], [5.765, 8.237, 14.288], [1.352, 6.269, 17.401], [0.309, 0.604, 17.27], [6.613, 8.614, 18.667], [1.4, 5.86, 20.412], [10.25, 2.551, 17.581], [9.458, 9.236, 20.89], [7.015, 5.53, 10.52], [8.707, 1.635, 11.98], [6.836, 1.714, 15.604], [0.565, 2.329, 13.133]]}, "structure_after_r2SCAN": {"cell_angstrom": [10.5, 10.5, 30.0], "elements": "O Si O O O O O O Si Si O O O Si O O O Si O O Si O O O Si Si O Si Si Si Si O O O O O O Si Si O Si O Si O O O O O Si Si O O O Si O O O Si O O Si O Si O O Si Si O O O O O Hf O O O Hf O O O O O O O O O Hf O Hf O O O O O O O Hf O O O O O Hf O Hf O O O Hf O Hf Hf Hf O O O Hf O Hf Hf O O O Hf Hf O Hf O Hf O O Hf O O O Hf O Hf Hf Hf O Hf O O Nb Nb O O O O O Nb Nb Y Y O O O O O O Nb O O O O O O Nb O", "tags": "11000011000111110101000110110001100010001001010111000100100101010110100021211122221122221212212211122111121222221212111121122122212211111212211111111111111111111111111111", "positions_angstrom": [[9.505, 4.129, 12.175], [0.686, 1.266, 9.49], [7.84, 9.416, 5.9], [8.157, 5.403, 7.689], [1.144, 0.239, 6.146], [3.814, 4.537, 5.887], [7.417, 8.37, 9.99], [6.85, 0.775, 9.868], [5.002, 1.686, 6.422], [2.759, 5.348, 6.849], [5.724, 2.92, 5.676], [5.437, 2.12, 14.142], [5.424, 9.489, 11.031], [1.416, 2.37, 14.36], [8.783, 6.74, 11.75], [2.825, 1.614, 14.654], [7.448, 3.324, 9.197], [9.754, 5.504, 11.352], [1.737, 1.59, 8.268], [1.705, 8.757, 12.201], [8.158, 5.497, 6.061], [0.932, 2.723, 5.948], [3.029, 6.828, 6.268], [9.571, 5.127, 9.81], [8.624, 0.438, 12.922], [9.995, 9.21, 8.952], [10.028, 10.073, 12.817], [10.157, 2.69, 11.801], [6.322, 9.556, 6.466], [4.019, 7.942, 6.884], [8.679, 4.283, 8.739], [4.661, 5.589, 10.333], [0.773, 5.952, 11.777], [1.177, 5.092, 6.748], [6.14, 9.698, 8.083], [0.122, 8.522, 5.903], [7.267, 9.77, 20.688], [4.744, 5.787, 8.746], [5.435, 4.437, 6.13], [9.903, 0.354, 9.001], [7.37, 7.066, 10.982], [5.652, 0.36, 5.805], [0.051, 3.935, 6.526], [4.819, 4.933, 18.621], [9.838, 3.474, 7.921], [5.42, 3.079, 10.39], [8.956, 8.503, 7.939], [1.259, 0.339, 10.737], [0.502, 9.665, 11.565], [6.276, 2.196, 9.32], [4.578, 7.365, 8.32], [5.369, 8.294, 6.052], [9.338, 4.465, 5.572], [5.961, 9.079, 12.666], [8.583, 6.984, 5.661], [2.973, 9.179, 6.793], [0.256, 2.617, 10.294], [1.333, 9.26, 6.75], [5.412, 1.902, 7.967], [5.836, 4.552, 12.515], [9.041, 8.372, 6.317], [4.687, 10.074, 13.317], [1.845, 1.586, 6.649], [6.271, 7.444, 12.12], [5.596, 4.886, 7.693], [5.777, 4.58, 10.958], [6.396, 9.685, 9.734], [3.397, 1.702, 6.239], [10.131, 8.767, 10.507], [3.217, 5.222, 8.432], [0.969, 8.95, 8.307], [6.674, 5.241, 5.432], [7.185, 8.097, 23.835], [2.432, 1.11, 17.809], [0.641, 6.358, 24.209], [9.856, 7.969, 18.446], [8.636, 9.91, 19.193], [9.935, 3.008, 20.478], [3.083, 9.854, 24.256], [5.888, 9.846, 24.205], [3.402, 4.599, 22.432], [0.682, 4.61, 22.245], [4.678, 9.783, 20.466], [7.648, 4.289, 19.01], [3.084, 6.348, 24.25], [8.657, 1.1, 22.444], [7.183, 1.097, 23.832], [8.329, 9.85, 24.262], [0.997, 4.355, 20.241], [0.688, 1.101, 22.248], [1.334, 3.876, 15.053], [0.633, 2.861, 24.199], [3.407, 1.099, 22.441], [2.241, 8.625, 19.0], [5.938, 8.091, 22.247], [8.66, 8.104, 22.451], [6.185, 4.77, 16.847], [2.566, 4.411, 17.664], [8.338, 1.33, 14.273], [5.931, 4.596, 22.239], [3.077, 2.853, 24.251], [0.871, 9.496, 16.577], [6.052, 0.936, 20.209], [7.785, 1.349, 19.327], [3.896, 2.88, 18.522], [0.69, 8.115, 22.256], [2.492, 3.174, 19.984], [8.654, 4.605, 22.439], [4.522, 6.348, 22.722], [8.324, 2.85, 24.25], [9.772, 6.354, 22.735], [1.934, 4.602, 23.829], [3.24, 6.451, 18.351], [5.937, 1.092, 22.244], [9.787, 0.705, 18.054], [5.886, 6.342, 24.201], [6.001, 8.177, 20.072], [5.044, 6.215, 16.112], [0.713, 7.95, 20.121], [8.766, 6.155, 18.727], [5.882, 2.849, 24.198], [0.632, 7.392, 14.509], [6.24, 11.065, 15.859], [1.94, 8.104, 23.839], [1.934, 1.103, 23.833], [4.799, 6.464, 20.621], [4.523, 9.849, 22.727], [8.329, 6.347, 24.26], [9.767, 2.854, 22.725], [7.318, 6.587, 20.108], [0.639, 9.862, 24.22], [4.518, 2.85, 22.721], [5.245, 2.911, 20.36], [9.99, 6.346, 20.588], [10.296, 4.736, 18.566], [9.086, 2.768, 18.571], [7.376, 6.385, 17.321], [7.18, 4.598, 23.827], [3.654, 9.868, 18.263], [9.776, 9.854, 22.739], [3.408, 8.102, 22.444], [6.082, 4.893, 20.21], [9.901, 5.911, 16.47], [4.693, 7.995, 18.331], [0.907, 4.688, 16.749], [1.661, 7.073, 12.994], [3.299, 6.505, 13.405], [7.954, 2.836, 16.843], [5.131, 3.017, 16.902], [4.101, 9.807, 16.325], [8.752, 8.447, 15.928], [10.367, 7.83, 16.251], [4.524, 0.62, 14.799], [6.264, 8.235, 16.416], [5.447, 6.074, 13.88], [0.395, 1.385, 15.172], [6.73, 4.244, 15.026], [7.376, 9.964, 12.68], [4.785, 1.008, 18.66], [5.995, 8.292, 14.252], [1.72, 6.601, 17.023], [0.789, 0.856, 16.919], [7.099, 8.922, 18.387], [2.005, 6.175, 19.885], [10.825, 2.836, 17.305], [10.052, 9.579, 20.558], [7.028, 5.584, 10.362], [8.946, 1.613, 11.846], [7.006, 2.24, 15.287], [0.894, 2.438, 12.845]]}, "run_times": ["melt and quench of 2 cells with the learned potential PET-MAD, 64 runs (170 atoms): 3,307 to 7,091 s each on 4 vCPUs (AMD EPYC, Intel Xeon).", "r²SCAN relaxation, 127 runs (170 atoms): 112 to 1,051 s each on 16 vCPUs (AMD EPYC, Intel Xeon).", "HSE06 single point, 4 runs (170 atoms): 429 to 949 s each on 16 vCPUs (AMD EPYC, Intel Xeon)."]}